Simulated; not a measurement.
{"formula": "Sc6O5", "space_group": "C2/m", "property": "relaxed structure and formation energy", "method": {"name": "r²SCAN", "program": "dft", "known_error": "On oxides and halides in our tests, it missed measured formation enthalpies by 0.07 eV per atom and volumes by 1% on average. Its competing phases and elements may have used one too. Put on one zero, their energies agreed within 0.13 meV per atom in nine of ten, but about one magnetic run in fifty ended in another state."}, "notes": ["A learned potential took the relaxation's first steps, and DFT finished it. No distortion of lower symmetry was looked for, except any that an order of spins or orbitals brings, so the crystal may be unstable against one.", "The hull is built from a list of measured and predicted phases of these elements, in the same method. Most of those were relaxed by a learned potential and then loosely by DFT, which in a few left the potential's cell as it was.", "In our tests the cohesive energies of 22 transition metals missed by 0.4 eV per atom on average, and a compound carries its elements' errors in proportion.", "The states at the Fermi level are averaged over about 0.1 eV.", "A label such as Sc1 counts that element's sites, in the structure's order.", "The formation energy is relative to hcp Sc (ferromagnetic in r²SCAN, unlike the real metal; the moments lower it by about 40 meV per atom) and O₂ molecules.", "Our list of phases has no other structure of this formula, so none was compared."], "values": {"formation_energy_eV_per_atom": -2.85, "energy_above_hull_meV_per_atom": 72, "cohesive_energy_eV_per_atom": 6.34, "band_gap_eV": 0.0, "states_at_fermi_level_per_eV_per_atom": 0.47, "unenhanced_sommerfeld_coefficient_mJ_per_K2_per_mol_of_atoms": 1.12, "density_g_per_cm3": 4.37, "volume_Å3_per_atom": 12.09, "magnetic_order": "none", "dimensions_of_bonding": 3, "is_polar": false, "nearest_neighbours_Å": {"Sc–O": 2.2}, "neighbours": {"Sc1": "5 O (1 at 2.20, 2 at 2.22 and 2 at 2.23 Å) and 12 Sc at 3.13 to 3.20 Å", "Sc2": "5 O (1 at 2.20, 3 at 2.23 and 1 at 2.24 Å) and 12 Sc at 3.11 to 3.20 Å", "O1": "6 Sc (2 at 2.20 and 4 at 2.24 Å)", "O2": "6 Sc (2 at 2.20 and 4 at 2.23 Å)", "O3": "6 Sc (2 at 2.22 and 4 at 2.23 Å)"}, "lowest_mixture_of_other_formulas": [{"formula": "Sc2O3", "space_group": "Ia-3", "share_of_atoms": 0.758, "formation_energy_eV_per_atom": -3.857, "structure_is_from": "the Materials Project"}, {"formula": "Sc", "share_of_atoms": 0.242}], "energy_above_that_mixture_meV_per_atom": 72}, "structure": {"cell": {"a": 5.47, "b": 9.451, "c": 5.458, "beta": 109.57}, "sites": [["Sc", "4i", 0.2468, 0, 0.754], ["Sc", "8j", 0.2477, 0.1693, 0.2479], ["O", "2a", 0, 0, 0], ["O", "4g", 0, 0.3333, 0], ["O", "4h", 0, 0.1655, 0.5]], "relaxed_in": "r²SCAN", "before_relaxation": {"source": "a calculated one from the Alexandria database", "space_group": "C2/m", "cell": {"a": 5.514, "b": 9.521, "c": 5.496, "beta": 109.69}, "sites": [["Sc", "4i", 0.2463, 0, 0.7561], ["Sc", "8j", 0.247, 0.1693, 0.2466], ["O", "2a", 0, 0, 0], ["O", "4g", 0, 0.3336, 0], ["O", "4h", 0, 0.1657, 0.5]]}}, "notes_on_the_results": {"notes": ["The relaxed crystal is itself among the listed phases, one from Alexandria.", "No lower state came from starting with parallel or opposed spins. The first, coarse run had moments, which died in the relaxation."]}, "run_times": {"relaxation_and_ground_state": ["The learned potential PET-MAD, first guess at the structure, which DFT may not use (11 atoms): 13 s on 4 vCPUs (AMD EPYC).", "r²SCAN single point, 12 runs: from 7 s (11 atoms, 135 k-points, light settings) to 28 s (22 atoms, 80 k-points, spin-polarised, light settings) on 4 vCPUs, summing to 3.4 min.", "r²SCAN relaxation (11 atoms, 288 k-points, spin-polarised, 5 steps): 15 s on 16 vCPUs (AMD EPYC).", "r²SCAN relaxation (11 atoms, 288 k-points, spin-polarised, 5 steps): 4 s on one H100 GPU.", "r²SCAN single point with band energies (11 atoms, 7×7×7 k-mesh, bands at 476 k-points): 10 s on 16 vCPUs (AMD EPYC).", "Together these used 21 vCPU-minutes and 4 s of an H100."]}}